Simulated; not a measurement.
{"formula": "TaFe4Pd", "space_group": "F-43m", "property": "orbital make-up of the electronic states", "method": {"name": "r²SCAN, with Löwdin's projections of the states", "program": "our DFT code", "known_error": "In our tests on 61 crystals, our DFT code and VASP agreed within 0.05 eV on a centre and 1 point on a share nine times in ten, but another choice of orbitals often changes a share by 10 to 60% of itself, and typically moves a centre by 0.1 eV, or by 0.3 for an early metal's d and 0.7 for a metal's p."}, "notes": ["Our DFT code projects the states on free atoms' orbitals, made orthogonal by Löwdin's method, and our own script averages over energy, so counts and shares are approximate.", "A shell's centre is the mean energy of the middle 80% of its filled states, over all its element's atoms, and its marks are the means around their 10% and 90% points. Its count includes its share of the bonds, so a formally empty shell has one too.", "Energies are from the Fermi level, and states are counted down to −12 eV, or −17 for Ta 5d. A shell may have gaps between its marks, so its centre is a mean and needn't be a level. Weight in a distant band can pull a mark far out, and the centre too.", "Densities of states are of both spins, and are converged to about 5%, except beside narrow peaks and in dips. Those at the Fermi level are averaged over about 0.1 eV, so beside a steep edge they take in its tail.", "The rest of the states lies in shells that aren't named, such as most elements' outer s, or in no orbital, as between the atoms. Most metals' empty p shells aren't projected on, so their neighbours' counts and shares take in part of that weight.", "These states are calculated without spin–orbit coupling, which would split Ta 5d.", "The remaining notes are on the crystal's structure and ground state.", "r²SCAN puts the magnetic metals Cr, Fe and Co too low in energy beside many of their compounds, so one that has been made can seem unstable, most of all where that element is among its competing phases.", "The magnetic orders were compared without spin–orbit coupling, which is strong on Ta, and can change which is lowest.", "r²SCAN can give a metal moments that are too large, or that the real one lacks, and can choose the wrong order."], "values": {"filled_shells": {"Ta 5d": {"electrons_per_atom": 4.1, "centre_eV": -2.68, "lower_mark_eV": -5.1, "upper_mark_eV": -0.6}, "Fe 3d": {"electrons_per_atom": 6.8, "centre_eV": -2.64, "lower_mark_eV": -4.8, "upper_mark_eV": -0.9}, "Pd 4d": {"electrons_per_atom": 9.2, "centre_eV": -3.57, "lower_mark_eV": -5.1, "upper_mark_eV": -1.5}}, "states_at_the_fermi_level_per_eV_per_atom": 0.33, "mean_states_per_eV_per_atom_in_ranges_from_the_fermi_level": {"−1.5 to 0 eV": 0.98, "−0.3 to 0 eV": 0.43, "0 to 0.3 eV": 0.84, "0 to 1.5 eV": 0.7}, "shares_at_the_fermi_level_percent": {"Fe 3d": 48, "Ta 5d": 26, "Pd 4d": 6, "the rest": 20}, "states_at_the_fermi_level_per_eV_per_atom_of_its_element": {"Ta 5d": 0.51, "Fe 3d": 0.24, "Pd 4d": 0.11}}, "structure": {"cell": {"a": 6.8}, "sites": [["Ta", "4a", 0, 0, 0], ["Fe", "16e", 0.626, 0.626, 0.626], ["Pd", "4c", 0.25, 0.25, 0.25]], "relaxed_in": "r²SCAN", "starting_structure": "a calculated one from the Alexandria database"}, "ground_state": {"method": "r²SCAN", "program": "our DFT code", "energy_above_hull_meV_per_atom": 57, "magnetic_order": "ferrimagnetic"}, "notes_on_the_results": {"notes": ["Within 1.5 eV of the Fermi level the density of states, per eV and atom and averaged over about 0.1 eV, is highest (1.59) at −1.35 eV. Within 1.5 eV of the Fermi level it is lowest (0.27) at +0.70 eV."]}, "run_times": {"this_property": ["Our DFT code, r²SCAN single point with density of states (6 atoms, 9×9×9 k-mesh, 17×17×17 k-mesh for the density of states, spin-polarised): 56 s on 4 vCPUs (AMD EPYC)."]}}